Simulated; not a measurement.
{"formula": "Rb4Hg3Cl10", "space_group": "I4/mmm", "property": "relaxed structure and formation energy", "method": {"name": "r²SCAN+rVV10", "program": "dft"}, "notes": ["A learned potential took the relaxation's first steps, and DFT finished it. No distortion of lower symmetry was looked for, except any that an order of spins or orbitals brings, so the crystal may be unstable against one.", "The values with spin–orbit coupling rest on a further run, with no atom moved. All the others leave it out.", "The hull is built from a list of measured and predicted phases of these elements, in the same method. Most of those were relaxed by a learned potential and then loosely by DFT, which in a few left the potential's cell as it was.", "A label such as Rb1 counts that element's sites, in the structure's order.", "The formation energy is relative to bcc Rb, solid Hg and Cl₂ molecules.", "Our list of phases has no other structure of this formula, so none was compared."], "caution": "Some of these results are doubtful; see the notes after them.", "values": {"formation_energy_eV_per_atom": -1.54, "energy_above_hull_meV_per_atom": 32, "cohesive_energy_eV_per_atom": 2.64, "band_gap_eV": 0.42, "gap_is_direct": false, "least_direct_gap_eV": 1.9, "density_g_per_cm3": 4.25, "volume_Å3_per_atom": 29.85, "magnetic_order": "none", "formation_energy_with_spin_orbit_eV_per_atom": -1.534, "band_gap_with_spin_orbit_eV": 0.36, "least_direct_gap_with_spin_orbit_eV": 1.86, "dimensions_of_bonding": 3, "is_polar": false, "nearest_neighbours_Å": {"Hg–Cl": 2.56, "Rb–Cl": 3.22}, "neighbours": {"Rb1": "9 Cl (1 at 3.22, 4 at 3.41 and 4 at 3.77 Å)", "Rb2": "12 Cl (4 at 3.62, 4 at 3.68 and 4 at 3.73 Å) [RbCl₁₂ cuboctahedron]", "Hg1 and Hg2": "6 Cl at 2.56 to 2.68 Å [HgCl₆ octahedron, angles 85 to 95°]", "Cl1, Cl2 and Cl4": "2 Hg at 2.61 to 2.68 Å (170 to 180° apart) and 4 Rb at 3.41 to 3.73 Å", "Cl3": "1 Hg at 2.56 Å and 5 Rb (1 at 3.22 and 4 at 3.77 Å)"}, "lowest_mixture_of_other_formulas": [{"formula": "RbHgCl3", "space_group": "Pnma", "share_of_atoms": 0.784, "formation_energy_eV_per_atom": -1.474, "structure_is_by_analogy": true}, {"formula": "Rb4HgCl6", "space_group": "R-3c", "share_of_atoms": 0.216, "formation_energy_eV_per_atom": -1.927, "structure_is_by_analogy": true}], "energy_above_that_mixture_meV_per_atom": 32}, "structure": {"cell": {"a": 5.265, "c": 36.604}, "sites": [["Rb", "4e", 0, 0, 0.3025], ["Rb", "4e", 0, 0, 0.432], ["Hg", "2a", 0, 0, 0], ["Hg", "4e", 0, 0, 0.1445], ["Cl", "4c", 0, 0.5, 0], ["Cl", "4e", 0, 0, 0.0714], ["Cl", "4e", 0, 0, 0.2145], ["Cl", "8g", 0, 0.5, 0.1384]], "relaxed_in": "r²SCAN+rVV10", "before_relaxation": {"source": "a calculated one from the Alexandria database", "space_group": "I4/mmm", "cell": {"a": 5.397, "c": 37.328}, "sites": [["Rb", "4e", 0, 0, 0.302], ["Rb", "4e", 0, 0, 0.432], ["Hg", "2a", 0, 0, 0], ["Hg", "4e", 0, 0, 0.1441], ["Cl", "4c", 0, 0.5, 0], ["Cl", "4e", 0, 0, 0.0712], ["Cl", "4e", 0, 0, 0.2137], ["Cl", "8g", 0, 0.5, 0.1393]]}}, "notes_on_the_results": {"notes": ["With a gap as narrow as this crystal's, r²SCAN+rVV10 can put the wrong valley lowest, as it does in Ge.", "Through its 6 Cl, Hg1 shares corners with 6 Hg (Hg–Cl–Hg 180°). Through its 6 Cl, Hg2 shares corners with 5 Hg (Hg–Cl–Hg 170 to 180°). That count leaves out Rb.", "The relaxed crystal is itself among the listed phases, one from Alexandria.", "No moments survive from a start with parallel spins.", "The band gap is indirect, from the zone-boundary point k = (0.5, 0.5, 0) to Γ. The least direct gap lies at Γ. Here k is in the reciprocal axes of the conventional cell.", "In r²SCAN+rVV10, a gap as narrow as this crystal's is often half the real one, or less."], "on_the_method": {"known_error": "On compounds with a large volume per atom in our tests, it missed measured formation enthalpies by 0.06 eV per atom and volumes by 1.7% on average. Its competing phases and elements may have used any of our builds. Put on one zero, their energies agreed within 0.13 meV per atom in nine of ten, but about one magnetic run in fifty ended in another state."}}, "run_times": {"relaxation_and_ground_state": ["The learned potential PET-MAD, first guess at the structure, which DFT may not use (17 atoms): 10 s on 4 vCPUs (Intel Xeon).", "r²SCAN+rVV10 single point, 3 runs (17 atoms): from 19 s (25 k-points, spin-polarised) to 25 s (81 k-points) on 4 vCPUs (Intel Xeon), summing to 64 s.", "r²SCAN+rVV10 single point (17 atoms, 200 k-points): 12 s on 16 vCPUs (AMD EPYC).", "r²SCAN+rVV10 relaxation (17 atoms, 49 k-points, 5 steps): 13 s on 16 vCPUs (AMD EPYC).", "r²SCAN+rVV10 single point with band energies, 2 runs (17 atoms, 49 k-points): 7 s (bands at 10 k-points) and 11 s (bands at 34 k-points) on 16 vCPUs.", "r²SCAN+rVV10+SOC single point with band energies (17 atoms, 25 k-points, bands at 8 k-points): 10 s on 16 vCPUs (AMD EPYC).", "Together these used 19 vCPU-minutes."]}}